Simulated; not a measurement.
{"formula": "ZnCl2", "space_group": "P2_1/c", "property": "refractive index and optical absorption", "method": {"name": "r²SCAN+rVV10 by independent particles, moved to HSE06's gap, without excitons, local fields, phonons or spin–orbit coupling", "program": "dft", "known_error": "In our tests on 54 crystals with direct gaps over 1.2 eV, it missed the refractive index measured below the gap by 3% on average, while Abbe numbers were about a quarter too high, and absorption near the edge was often only half the measured."}, "notes": ["The onsets rest on HSE06's gap, which is too narrow in such halides, and leave out excitons, which lower a real edge and so take back part of that error. In our tests on five, that gap lay from 1.5 eV under the measured edge of absorption to 0.3 above it.", "The remaining notes are on the crystal's structure and ground state.", "The gap of a halide in r²SCAN+rVV10 is typically 25 to 35% too narrow, by our tests."], "structure": {"cell": {"a": 6.449, "b": 11.085, "c": 13.63, "beta": 117.97}, "sites": [["Zn", "4e", 0.142, -0.0007, 0.311], ["Zn", "4e", 0.2668, 0.6736, 0.4321], ["Zn", "4e", 0.3554, 0.6639, 0.1855], ["Cl", "4e", 0.0247, 0.6638, 0.8733], ["Cl", "4e", 0.0377, 0.1667, 0.3744], ["Cl", "4e", 0.0454, 0.5026, 0.3774], ["Cl", "4e", 0.4551, 0.6688, 0.6211], ["Cl", "4e", 0.4564, 0.1697, 0.1258], ["Cl", "4e", 0.4638, 0.0036, 0.6246]], "relaxed_in": "r²SCAN+rVV10", "starting_structure": "a calculated one from the Materials Project"}, "values": {"refractive_index_at_long_wavelengths": 1.76, "electronic_permittivity": 3.09, "refractive_index_at_589_nm": 1.78, "birefringence_at_long_wavelengths": 0.007, "birefringence_at_589_nm": 0.008, "abbe_number": 43, "onset_of_direct_absorption_at_1_per_μm_eV": 5.59, "onset_above_band_gap_eV": 0.02, "onset_of_direct_absorption_at_10_per_μm_eV": 6.29, "direct_absorption_at_589_nm_per_μm": 0, "efficiency_of_an_ideal_solar_cell_0.5_μm_thick_by_direct_absorption_percent": 0.0}, "measured": ["Measured on ZnCl2 (α, I-42d): refractive index 1.713 (at 589 nm, higher of two principal indices).", "Measured on ZnCl2 (phase not stated): refractive index 1.681 (at 589 nm)."], "ground_state": {"method": "r²SCAN+rVV10", "program": "dft", "energy_above_hull_meV_per_atom": 0, "magnetic_order": "none"}, "notes_on_the_results": {"notes": ["Every transition is moved up by 0.98 eV, which makes the least direct gap 5.58 eV, as in HSE06. That is also its band gap.", "The transition across r²SCAN+rVV10's least direct gap, at Γ, is allowed: its Kane energy 2|p|²/m is 7.04 eV, as a mean over polarisations. That is summed over the 3 transitions within about 0.03 eV of the lowest.", "The polarisations' onsets lie close together: their spread, from where one reaches 1 per μm to where all do, is 0.02 eV.", "Up to 13 eV, the mean ε₂, smoothed by 0.1 eV, has a peak of 5.0 at 10.1 eV."]}, "run_times": {"this_property": ["HSE06 single point with band energies (36 atoms, 12 k-points, bands at 6 k-points): 62 s on 32 vCPUs (Intel Xeon).", "r²SCAN+rVV10 single point with independent-particle optics (36 atoms, 24 k-points, 12-point k-mesh for the optics, 314 bands, k·p interpolation between the k-points): 98 s on 16 vCPUs (Intel Xeon).", "r²SCAN+rVV10 single point with independent-particle optics (36 atoms, 24 k-points, 1 k-point for the optics, 90 empty bands): 52 s on 16 vCPUs (Intel Xeon).", "Together these used 73 vCPU-minutes."]}}